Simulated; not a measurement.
{"formula": "Ca2MgS3", "space_group": "P-3m1", "property": "phonon spectrum", "method": {"name": "harmonic phonons by finite displacements in r²SCAN", "program": "The DFT code for the forces and phonopy 4.13 for the interpolation, with our own scripts for the force constants and sums", "known_error": "In our tests of r²SCAN on insulators without moments, the highest optical frequency at Γ, without any longitudinal shift, was typically 1.3% from the measured one (91 crystals) and the entropy at 298 K 1.2% (62), with nine in ten within about 6 and 4%, but one soft polar mode was 30% too low."}, "notes": ["The force constants are from frozen waves at 8 distinct wavevectors, on a superlattice that is at least 15 Å across.", "The LO–TO splitting is from Born charges and ε∞ found by perturbation theory with r²SCAN.", "The optical frequencies at Γ are without the shift of the longitudinal modes.", "The sums over the modes are given whether or not the crystal survives to each temperature, and leave out anharmonicity and thermal expansion.", "An instability between the calculated wavevectors could be missed, as could a weak one to a uniform strain.", "The Debye temperature is that of a Debye spectrum with the same mean frequency, and can lie far from the usual one, which rests on the sound waves.", "The dispersion's lines are in the reciprocal axes of the conventional cell, and run from Γ up to the wave that doubles the primitive cell. A point with * is interpolated, which is least sure for the lowest branches, and can make a real mode imaginary. At ζ = 0 the longitudinal modes have their shift for that direction.", "The remaining notes are on the crystal's structure and ground state.", "The gap in r²SCAN is typically 20 to 30% too narrow, by our tests."], "structure": {"cell": {"a": 3.913, "c": 9.589}, "sites": [["Ca", "2d", "1/3", "2/3", 0.3252], ["Mg", "1a", 0, 0, 0], ["S", "1b", 0, 0, 0.5], ["S", "2d", "1/3", "2/3", 0.8507]], "relaxed_in": "r²SCAN", "starting_structure": "a calculated one from the Open Quantum Materials Database"}, "values": {"has_imaginary_modes": false, "highest_frequency_cm-1": 369, "optical_frequencies_at_gamma_cm-1": [128, 128, 138, 138, 208, 208, 213, 213, 215, 215, 236, 236, 237, 332, 348], "highest_longitudinal_frequency_at_gamma_cm-1": 369, "frequencies_at_zone_boundary_cm-1": {"A": [66, 66, 78, 78, 114, 120, 166, 166, 195, 195, 218, 218, 236, 236, 283, 301, 361, 364], "M": [125, 128, 145, 155, 168, 172, 190, 197, 211, 218, 229, 243, 248, 256, 256, 275, 288, 298], "L": [125, 144, 147, 156, 165, 175, 188, 194, 202, 202, 233, 243, 246, 259, 264, 274, 281, 307]}, "dispersion_cm-1": {"(ζ, 0, 0)": {"ζ = 0": [0, 0, 0, 128, 128, 138, 138, 208, 213, 213, 215, 215, 216, 236, 237, 332, 348, 367], "ζ = 1/8*": [48, 52, 83, 128, 133, 145, 145, 202, 211, 218, 219, 219, 228, 237, 240, 317, 329, 362], "ζ = 1/4": [89, 100, 130, 142, 149, 157, 160, 198, 211, 220, 225, 231, 240, 240, 253, 284, 295, 346], "ζ = 3/8*": [119, 128, 134, 151, 160, 165, 201, 202, 204, 218, 224, 243, 245, 246, 259, 269, 280, 322], "ζ = 1/2": [125, 128, 145, 155, 168, 172, 190, 197, 211, 218, 229, 243, 248, 256, 256, 275, 288, 298]}, "(ζ, ζ, 0)": {"ζ = 0": [0, 0, 0, 128, 128, 138, 138, 208, 213, 213, 215, 215, 216, 236, 237, 332, 348, 367], "ζ = 1/6*": [106, 117, 138, 143, 152, 159, 174, 206, 207, 208, 231, 235, 245, 251, 252, 279, 281, 336], "ζ = 1/4": [141, 141, 154, 160, 173, 175, 199, 204, 210, 221, 227, 233, 252, 252, 260, 267, 273, 296], "ζ = 1/3*": [150, 150, 163, 170, 170, 185, 211, 211, 215, 223, 229, 229, 256, 260, 260, 266, 268, 268], "ζ = 1/2": [125, 128, 145, 155, 168, 172, 190, 197, 211, 218, 229, 243, 248, 256, 256, 275, 288, 298]}, "(0, 0, ζ)": {"ζ = 0": [0, 0, 0, 128, 128, 138, 138, 208, 208, 213, 213, 215, 220, 236, 236, 332, 347, 369], "ζ = 1/8*": [18, 18, 30, 119, 119, 146, 146, 194, 206, 206, 214, 214, 236, 236, 239, 328, 350, 368], "ζ = 1/4*": [37, 37, 59, 105, 105, 156, 156, 170, 202, 202, 216, 216, 236, 236, 258, 319, 354, 367], "ζ = 3/8*": [54, 54, 88, 90, 90, 144, 163, 163, 197, 197, 218, 218, 236, 236, 274, 308, 359, 366], "ζ = 1/2": [66, 66, 78, 78, 114, 120, 166, 166, 195, 195, 218, 218, 236, 236, 283, 301, 361, 364]}}, "density_of_states": {"bin_width_cm-1": 20, "percent_of_modes": [0, 0, 0, 1, 2, 4, 7, 10, 11, 6, 14, 13, 14, 9, 3, 3, 2, 1, 0]}, "mean_frequency_cm-1": 208, "mean_frequency_by_element_cm-1": {"Ca": 194, "Mg": 196, "S": 221}, "debye_temperature_of_the_mean_frequency_K": 399, "widest_gap_cm-1": 0, "zero_point_energy_meV_per_atom": 38.7, "vibrational_free_energy_meV_per_atom": {"50 K": 39, "100 K": 37, "200 K": 23, "298 K": 0, "600 K": -114, "1000 K": -324}, "vibrational_entropy_J_per_K_mol_atoms": {"50 K": 1.2, "100 K": 6.6, "200 K": 18.5, "298 K": 27.2, "600 K": 43.8, "1000 K": 56.4}, "isochoric_heat_capacity_J_per_K_mol_atoms": {"50 K": 3.6, "100 K": 12.7, "200 K": 20.6, "298 K": 22.8, "600 K": 24.4, "1000 K": 24.7}, "isochoric_specific_heat_at_298_K_J_per_g_K": 0.683, "mean_on_site_force_constant_N_per_m": {"Ca": 98, "Mg": 60, "S": 99}, "rms_displacement_along_one_axis_at_298_K_Å": {"Ca": 0.087, "Mg": 0.105, "S": 0.085}, "rms_displacement_along_one_axis_at_0_K_Å": {"Ca": 0.05, "Mg": 0.062, "S": 0.051}, "rms_displacement_by_axis_at_298_K_Å": {"Ca": {"c": 0.089, "perpendicular to c": 0.086}, "Mg": {"c": 0.1, "perpendicular to c": 0.107}, "S": {"c": 0.084, "perpendicular to c": 0.085}}}, "ground_state": {"method": "r²SCAN", "program": "dft", "energy_above_hull_meV_per_atom": 26, "magnetic_order": "none"}, "notes_on_the_results": {"notes": ["The zone's boundary is listed only where a wave doubles the cell. The softest mode there has 56% of its kinetic energy on Ca and 44% on S, and moves the atoms mostly perpendicular to c.", "The spectrum has no gap wider than 6 cm⁻¹."]}, "run_times": {"this_property": ["r²SCAN single point, 26 runs: from 8 s (6 atoms, 192 k-points) to 29 s (12 atoms, 96 k-points) on 4 vCPUs (AMD EPYC), summing to 9.6 min.", "r²SCAN single point, 22 runs (24 atoms, 48 k-points): 14 to 20 s each on 16 vCPUs, summing to 5.8 min.", "r²SCAN DFPT permittivity and Born charges with their ground state (6 atoms, 72 k-points, further k-points of its own for the field's response): 21 s on 4 vCPUs (AMD EPYC).", "phonopy, phonon spectrum and thermal properties from given force constants (6 atoms): 2 s on 4 vCPUs (AMD EPYC).", "phonopy, phonon density of states from given force constants (6 atoms): 1 s on 4 vCPUs (AMD EPYC).", "phonopy, phonon dispersion from given force constants (6 atoms): 2 s on 4 vCPUs (AMD EPYC).", "Together these used 2.2 vCPU-hours."]}}